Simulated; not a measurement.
{"fragment": "CF2", "formula": "CF2", "face": "Ir(111)", "about": "Part of a network of reactions for the thermal atomic layer deposition of Ir on itself. The slab was cut from the crystal at rev-vdW-DF2's lattice (a = 3.859 Å), and is 11.1 Å thick, with its lowest 67% of atoms held. In rev-vdW-DF2's tests of this slab with Cl, CO and an adatom, a finer k-mesh than the energies' moved an energy of adsorption by up to 0.02 eV (1.0%), a wider cell (where the site was the same) by 0.05 eV (2.3%), and more held layers by 0.06 eV (2.9%), where the percentages are of those energies' mean size.", "method": "Plane-wave PAW DFT. rev-vdW-DF2 made the structures and vibrations, from starts that learned potentials proposed, and r²SCAN+rVV10, optB88-vdW and RPBE are single points on those structures. optB88-vdW is close kin to rev-vdW-DF2, so their agreement shows little, and RPBE has no dispersion, so it binds large fragments too weakly. A star marks what is adsorbed. Each fragment is alone in its cell on a clean face, where a film that grows is crowded and rough. Energies are electronic, with no zero-point energy unless they say so. The slab is Ir96, with its lowest 64 atoms held, in a cell of 1.03 nm² by 27.5 Å, with a dipole correction. Its k-mesh is 2×2 shifted for structures and 3×3 shifted for energies, which are extrapolated from a Gaussian smearing of 0.2 eV. Each energy had a search for lower electronic states. rev-vdW-DF2's also tested for a magnet, and the other methods have spin only where it found one. Free molecules and solids were relaxed in rev-vdW-DF2 too, in cells and meshes of their own, and each method has one cutoff for them and the slab. Atoms count as bonded within 1.22 times the sum of their covalent radii plus 0.1 Å, and hollows of different stacking aren't told apart. Wavenumbers are with the slab held still, so by the reduced mass the stretch of a bond to one of its atoms is too low, by up to about half where that atom is much the lighter.", "search": "The learned potential PET-MAD relaxed 112 starts, which were made by docking it at random sites. It then tried 64 changes to the lowest. Another learned potential relaxed 144 more starts. DFT relaxed 3 of the proposed structures.", "known_errors": ["Against 9 binding energies of H, O and small molecules on Ru, Rh and Ir, derived from measurements, the mean absolute error was 0.33 eV (29% of the mean size) in rev-vdW-DF2, 0.49 (43%) in r²SCAN+rVV10, 0.33 (29%) in optB88-vdW and 0.29 (25%) in RPBE. In rev-vdW-DF2, all of them were too strong. RPBE's error is mostly that of NH₃ and two alkanes, which it binds too weakly or not at all. In rev-vdW-DF2, 7 differences between them of over 0.2 eV (0.61 on average) were 25% off, and 100% had the right sign. So rev-vdW-DF2 missed our pass mark (0.2 eV and 25%, with differences under 50% off and 85% right in sign). Trends between faces are barely tested. No measured case had a halogen, a precursor or a large ligand, or was on Mo or a compound.", "A random 75 early fragments were searched again, about three times as hard and from another seed. In rev-vdW-DF2 that found a state over 0.1 eV lower (3% of a mean formation energy) in 6 of them, by at most 0.8 eV. The larger ones among them had had about 50 to 65 starts on PET-MAD, where later ones have 112."], "formation_energy_eV": {"reaction": "2 HF(g) + CH4(g) → CF2* + 3 H2(g)", "rev-vdW-DF2": 1.85, "r²SCAN+rVV10": 1.84, "optB88-vdW": 1.81, "RPBE": 2.62, "range": "0.81 eV, 40% of their mean size (0.04 eV without RPBE)", "signs": "agree"}, "in_rev-vdW-DF2": {"bonded": "C to 2 Ir", "bonds_to_the_slab_Å": {"C2–Ir(s)": [2.07, 2.07]}, "own_bonds_Å": {"F1–C2": 1.37, "C2–F3": 1.37}, "bader_charge_e": -0.32, "bader_charges_e": {"F1": -0.62, "C2": 0.91, "F3": -0.62}, "work_function_eV": {"clean": 5.75, "with_it": 5.92}, "d_band_centre_of_the_bonded_atoms_when_clean_eV": -2.13, "largest_move_of_a_slab_atom_Å": 0.14, "wavenumbers_cm-1": "72 159 164 282 290 477 594 948 999", "poses_and_their_eV_above_it_on_the_structures_mesh": [["C to 2 Ir", 0.0], ["C to 1 Ir", 0.04], ["C to 1 Ir", 0.05]], "structure_Å": "F1 0.00 0.00 2.54; C2 0.00 1.08 1.70; F3 -0.01 2.15 2.55; Ir(s) -1.36 1.10 0.13; Ir(s) 1.35 1.10 0.13"}, "run_times": ["a search for a fragment's poses with the learned potential PET-MAD (99 atoms): 362 s on 16 vCPUs (AMD EPYC).", "relaxations with a learned potential, and not DFT (99 atoms): 18 s on one shared H100.", "rev-vdW-DF2 relaxation of a slab, 4 runs (96 to 99 atoms): 58 to 317 s each on 16 vCPUs (AMD EPYC, Intel Xeon).", "rev-vdW-DF2 single point on a slab, with a search for lower electronic states, 4 runs (96 to 99 atoms): 30 to 467 s each on 16 vCPUs (AMD EPYC).", "r²SCAN+rVV10 single point on a slab, with a search for lower electronic states, 2 runs (96 to 99 atoms): 206 to 543 s each on 16 vCPUs (AMD EPYC, Intel Xeon).", "optB88-vdW single point on a slab, with a search for lower electronic states, 2 runs (96 to 99 atoms): 52 to 99 s each on 16 vCPUs (AMD EPYC, Intel Xeon).", "RPBE single point on a slab, with a search for lower electronic states, 2 runs (96 to 99 atoms): 39 to 178 s each on 16 vCPUs (AMD EPYC, Intel Xeon).", "rev-vdW-DF2 force constants of an adsorbate by finite differences in the DFT code (99 atoms): 463 s on 16 vCPUs (Intel Xeon)."]}